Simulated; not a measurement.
{"formula": "HgCl", "space_group": "I4/mmm", "property": "the gap and the moments in a hybrid functional", "method": {"name": "a hybrid functional, starting from the crystal as relaxed in r²SCAN+rVV10", "program": "dft", "settings": {"hybrid": "PBE0"}, "run_in": "PBE0", "as_run": ["The DFT code calculated the crystal as relaxed in r²SCAN+rVV10, with no atom moved, in PBE0, which has 25% exact exchange at every range, with the rest of exchange and correlation from PBE."], "in_general": "Bands and any moments are made self-consistent in the hybrid from the ground state's magnetic order, with atoms held and without spin–orbit coupling. The less a crystal screens, the more exact exchange it needs. In our tests against 125 nonmagnetic solids' measured gaps, HSE06 was mostly nearer where PBE0 gave under 5 eV, which averaged 0.5 too wide. PBE0 was nearer above. Beyond 6.5 eV both fell short. The DFT code gives the levels and the moments, and our own scripts find the band edges among them."}, "notes": ["The DFT code calculated the crystal as relaxed in r²SCAN+rVV10, with no atom moved, in PBE0, which has 25% exact exchange at every range, with the rest of exchange and correlation from PBE."], "values": {"band_gap_by_PBE0_in_eV": 3.99}, "structure": {"cell": {"a": 4.411, "c": 11.014}, "sites": [["Hg", "4e", 0, 0, 0.1161], ["Cl", "4e", 0, 0, 0.3389]], "relaxed_in": "r²SCAN+rVV10", "starting_structure": "a measured one from the Crystallography Open Database"}, "notes_on_the_results": {"notes": ["Band gap (PBE0): 3.99 eV, indirect, from the zone-boundary point k = (0.5, 0, 0.5) to a point near k = (0, 0, 0.67). The least direct gap is 4.60 eV, at a point near k = (0, 0, 0.85). r²SCAN+rVV10's own gap is 2.67 eV, and its least direct gap is 3.36 eV. Here k is in the reciprocal axes of the conventional cell."]}, "run_times": {"this_calculation": ["PBE0 single point with band energies (4 atoms, 75 k-points, bands at 5 k-points): 10 s on 16 vCPUs (AMD EPYC)."]}}